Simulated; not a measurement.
{"formula": "La4SiTeSe2", "space_group": "P2/m", "property": "band gap", "method": {"name": "HSE06, without phonons or spin–orbit coupling, but for the values that name the coupling", "program": "dft", "known_error": "In our tests HSE06 closed several narrow gaps, of up to 0.3 eV, and an optical one of 0.75 eV. A zero can also be false where the real crystal has a lower symmetry."}, "notes": ["The calculation keeps the crystal's symmetry, so it could miss a gap that needs orbitals or charges to order, or atoms to pair."], "structure": {"cell": {"a": 7.571, "b": 4.389, "c": 7.712, "beta": 109.33}, "sites": [["La", "2m", 0.256, 0, 0.7691], ["La", "2n", 0.2462, 0.5, 0.2351], ["Si", "1a", 0, 0, 0], ["Te", "1f", 0, 0.5, 0.5], ["Se", "1e", 0.5, 0.5, 0], ["Se", "1g", 0.5, 0, 0.5]], "relaxed_in": "r²SCAN+rVV10", "starting_structure": "a calculated one from the Alexandria database"}, "values": {"band_gap_eV": 0.0, "band_gap_with_spin_orbit_eV": 0.0}, "ground_state": {"method": "r²SCAN+rVV10", "program": "dft", "energy_above_hull_meV_per_atom": 28, "band_gap_eV": 0.0, "band_gap_with_spin_orbit_eV": 0.0, "magnetic_order": "none"}, "notes_on_the_results": {"notes": ["When HSE06 is made self-consistent with spin–orbit coupling, there is still no gap."]}, "run_times": {"this_property": ["HSE06 single point with band energies (8 atoms, 54 k-points, bands at 10 k-points): 26 s on 16 vCPUs (AMD EPYC).", "r²SCAN+SOC single point with band energies (8 atoms, 120 k-points, with a search for the band edges over many further k-points): 43 s on 16 vCPUs (AMD EPYC).", "HSE06+SOC single point with band energies (8 atoms, 54 k-points, bands at 2 k-points): 3.3 min on 16 vCPUs (AMD EPYC).", "r²SCAN single point (8 atoms, 36 k-points): 9 s on 4 vCPUs (AMD EPYC).", "r²SCAN single point (8 atoms, 384 k-points): 13 s on 16 vCPUs (AMD EPYC).", "r²SCAN single point with band energies (8 atoms, 200 k-points, bands at 269 k-points): 14 s on 16 vCPUs (AMD EPYC).", "Together these used 79 vCPU-minutes."]}}